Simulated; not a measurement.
{"formula": "Cs2BiPuO6", "space_group": "Fm-3m", "property": "relaxed structure and formation energy", "method": {"name": "r²SCAN", "program": "dft", "known_error": "On compounds of Pa to Cm in our tests, with or without rVV10, it missed over 50 measured formation enthalpies by 0.07 to 0.08 eV per atom and 147 volumes by 2.2% on average."}, "notes": ["A learned potential took the relaxation's first steps, and DFT finished it. No distortion of lower symmetry was looked for, except any that an order of spins or orbitals brings, so the crystal may be unstable against one.", "The values with spin–orbit coupling rest on a further run, with no atom moved and the spins started along c. All the others leave it out. With Pa to Cm we haven't tested the coupling's effect on the formation energy against measurement, and it can differ much between functionals and between programs.", "The hull is built from a list of measured and predicted phases of these elements, in the same method. Most of those were relaxed by a learned potential and then loosely by DFT, which in a few left the potential's cell as it was.", "In our tests the cohesive energies of Th to Cm missed by up to 1 eV per atom.", "Without spin–orbit coupling, which lowers free atoms of Tl, Pb, Bi and Po, the cohesive energy is too high.", "The density takes Pu's mass number as 244.", "Our list of phases has no other structure of this formula, so none was compared.", "A partly filled 5f shell has several states in r²SCAN, and a calculation can end in one that is up to 0.1 eV per atom above the lowest, with another gap and another ranking of the magnetic orders.", "The moments on plutonium are the spins alone, without the orbital moment, which opposes the spin and is usually as large or larger. The real moments on plutonium, and their order, may be quite different, or they may vanish.", "Plutonium has no stable isotope, so this crystal is radioactive.", "Its gap is called direct or indirect in the zone of the magnetic cell, which is twice as large as the crystal's primitive cell and folds its bands. r²SCAN puts the filled 5f levels of plutonium too high and the empty ones too low, so the real gap may be much wider than r²SCAN's, as it was by 1.5 to 2 eV in our tests of three dioxides.", "With spin–orbit coupling a gap in r²SCAN is usually too narrow, so it needn't be nearer the real one than the gap without.", "r²SCAN can choose the wrong magnetic order, or give one to a crystal that really has none."], "structure": {"cell": {"a": 8.829}, "sites": [["Cs", "8c", 0.25, 0.25, 0.25], ["Bi", "4a", 0, 0, 0], ["Pu", "4b", 0.5, 0.5, 0.5], ["O", "24e", 0.2707, 0, 0]], "relaxed_in": "r²SCAN", "before_relaxation": {"source": "a calculated one from the Alexandria database", "space_group": "Fm-3m", "cell": {"a": 8.92}, "sites": [["Cs", "8c", 0.25, 0.25, 0.25], ["Bi", "4a", 0, 0, 0], ["Pu", "4b", 0.5, 0.5, 0.5], ["O", "24e", 0.271, 0, 0]]}}, "values": {"formation_energy_eV_per_atom": -2.017, "energy_above_hull_meV_per_atom": 35, "cohesive_energy_eV_per_atom": 4.41, "band_gap_eV": 1.66, "gap_is_direct": false, "least_direct_gap_eV": 1.74, "density_g_per_cm3": 7.86, "volume_Å3_per_atom": 17.21, "magnetic_order": "antiferromagnetic", "kind_of_order_is_decided_in_this_method": true, "net_moment_μB_per_formula_unit": 0.0, "formation_energy_with_spin_orbit_eV_per_atom": -2.024, "band_gap_with_spin_orbit_eV": 1.0, "dimensions_of_bonding": 3, "is_polar": false, "nearest_neighbours_Å": {"Pu–O": 2.02, "Bi–O": 2.39, "Cs–O": 3.13}, "neighbours": {"Cs": "12 O at 3.13 Å [CsO₁₂ cuboctahedron]", "Bi": "6 O at 2.39 Å [BiO₆ octahedron]", "Pu": "6 O at 2.02 Å [PuO₆ octahedron]", "O": "1 Pu at 2.02 Å, 1 Bi at 2.39 Å and 4 Cs at 3.13 Å"}, "shortest_distances_of_other_pairs_Å": {"Cs–Bi": 3.82, "Cs–Pu": 3.82}, "lowest_mixture_of_other_formulas": [{"formula": "Cs2PuO4", "space_group": "I4/mmm", "share_of_atoms": 0.56, "formation_energy_eV_per_atom": -2.454, "structure_is_from": "the Materials Project"}, {"formula": "Bi4O7", "space_group": "P-1", "share_of_atoms": 0.22, "formation_energy_eV_per_atom": -1.197, "structure_is_from": "the Materials Project"}, {"formula": "CsPuO4", "space_group": "P2_1/c", "share_of_atoms": 0.12, "formation_energy_eV_per_atom": -2.418, "structure_is_by_analogy": true}, {"formula": "CsBiO3", "space_group": "R-3", "share_of_atoms": 0.1, "formation_energy_eV_per_atom": -1.241, "structure_is_by_analogy": true}], "energy_above_that_mixture_meV_per_atom": 35}, "notes_on_the_results": {"notes": ["Through its 6 O, Bi shares corners with 6 Pu. Through its 6 O, Pu shares corners with 6 Bi. That count leaves out Cs.", "The formation energy is relative to bcc Cs, rhombohedral Bi, distorted δ-Pu (not its usual form, antiferromagnetic in r²SCAN, unlike the real metal) and O₂ molecules."]}, "run_times": {"relaxation_and_ground_state": ["The learned potential PET-OMat, first guess at the structure, which DFT may not use (10 atoms): 9 s on 4 vCPUs (Intel Xeon).", "r²SCAN single point, 7 runs: from 7 s (10 atoms, 4×4×4 k-mesh, light settings) to 45 s (10 atoms, 4×4×4 k-mesh, spin-polarised) on 4 vCPUs (Intel Xeon), summing to 3.4 min.", "r²SCAN single point, 3 runs (20 atoms, spin-polarised): from 17 s (108 k-points) to 32 s (32 k-points, light settings) on 16 vCPUs (Intel Xeon), summing to 70 s.", "r²SCAN relaxation (10 atoms, 4×4×4 k-mesh, spin-polarised, 5 steps): 63 s on 4 vCPUs (Intel Xeon).", "r²SCAN single point with band energies, 2 runs (20 atoms, 108 k-points, spin-polarised): 28 s (bands at 19 k-points) and 34 s (bands at 40 k-points) on 16 vCPUs (Intel Xeon).", "r²SCAN single point with band energies (20 atoms, 25 k-points, bands at 8 k-points, spin-polarised): 44 s on 4 vCPUs (Intel Xeon).", "r²SCAN+SOC single point with band energies, 2 runs (20 atoms, 25 k-points): 3.8 min (bands at 8 k-points) and 15 min (with a search for the band edges over many further k-points) on 16 vCPUs (Intel Xeon).", "Together these used 6.0 vCPU-hours."]}}